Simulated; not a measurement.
{"formula": "Cs2SiBrCl5", "space_group": "I4mm", "property": "spin–orbit splittings at the band edges", "method": {"name": "r²SCAN with spin–orbit coupling", "program": "dft", "known_error": "In our tests on 11 semiconductors with no atom heavier than tellurium, r²SCAN's split-off energies were typically 5% under the measured ones (in Carrier and Wei, arXiv:cond-mat/0403409), while its gaps are usually too narrow, and its spin splittings have had only one test against measurement (Sakano et al., arXiv:1205.3005)."}, "notes": ["The bands, and so the gap, were made self-consistent with spin–orbit coupling, with no atom moved.", "The remaining notes are on the crystal's structure and ground state.", "The gap of a halide in r²SCAN+rVV10 is typically 25 to 35% too narrow, by our tests."], "values": {"r²SCAN_gap_without_the_coupling_eV": 3.21, "r²SCAN_gap_with_the_coupling_eV": 3.09, "valence_top_at": "Γ", "conduction_bottom_at": "Γ", "valence_spin_splitting_meV": 0, "valence_spin_splitting_coefficient_α_eV_Å": "under 0.05", "conduction_spin_splitting_meV": 0, "conduction_spin_splitting_coefficient_α_eV_Å": "under 0.05"}, "structure": {"cell": {"a": 7.257, "c": 10.016}, "sites": [["Cs", "4b", 0, 0.5, 0], ["Si", "2a", 0, 0, 0.2476], ["Br", "2a", 0, 0, 0.4914], ["Cl", "2a", 0, 0, 0.026], ["Cl", "8c", 0.2172, 0.2172, 0.2496]], "relaxed_in": "r²SCAN+rVV10", "starting_structure": "a calculated one from the Alexandria database"}, "ground_state": {"method": "r²SCAN+rVV10", "program": "dft", "energy_above_hull_meV_per_atom": 15, "magnetic_order": "none"}, "notes_on_the_results": {"notes": ["Without the coupling, neither edge is a threefold level that lies clear of the other bands, so no split-off energy is given.", "Spins at the valence edge: the band's two branches lie within 1 meV of each other. Near Γ they have no splitting that is linear in k, or one with a coefficient under 0.05 eV Å. The fit gives about 0.007, which is too small to be resolved here.", "Spins at the conduction edge: the band's two branches lie within 1 meV of each other. Near Γ they have no splitting that is linear in k, or one with a coefficient under 0.05 eV Å. The fit gives about 0.019, which is too small to be resolved here."]}, "run_times": {"this_property": ["r²SCAN single point, 2 runs (9 atoms): 16 s (75 k-points) and 23 s (144 k-points) on 4 vCPUs (Intel Xeon).", "r²SCAN single point with band energies, 2 runs (9 atoms, 75 k-points): 6 s (bands at 10 k-points) and 30 s (bands at 37 k-points) on 4 vCPUs (Intel Xeon).", "r²SCAN+SOC single point with band energies (9 atoms, 75 k-points, with a search for the band edges over many further k-points): 34 s on 16 vCPUs (Intel Xeon).", "Together these used 14 vCPU-minutes."]}}